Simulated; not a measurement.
{"formula": "NaFeS2", "space_group": "C2/m", "property": "orbital make-up of the electronic states", "method": {"name": "r²SCAN+rVV10, with Löwdin's projections of the states", "program": "our DFT code", "known_error": "In our tests on 61 crystals, our DFT code and VASP agreed within 0.05 eV on a centre and 1 point on a share nine times in ten, but another choice of orbitals often changes a share by 10 to 60% of itself, and typically moves a centre by 0.1 eV, or by 0.3 for an early metal's d and 0.7 for a metal's p."}, "notes": ["Our DFT code projects the states on free atoms' orbitals, made orthogonal by Löwdin's method, and our own script averages over energy, so counts and shares are approximate.", "A shell's centre is the mean energy of the middle 80% of its filled states, over all its element's atoms, and its marks are the means around their 10% and 90% points. Its count includes its share of the bonds, so a formally empty shell has one too.", "Energies are from the valence-band top, and states are counted down to −12 eV, or −17 for S 3p. A shell may have gaps between its marks, so its centre is a mean and needn't be a level. Weight in a distant band can pull a mark far out, and the centre too.", "The shares of the highest filled and the lowest empty state are means over any states that are degenerate with them. Those within 0.3 eV can differ, since a flatter band nearby can outweigh that state.", "The rest of the states lies in shells that aren't named, such as most elements' outer s, or in no orbital, as between the atoms. Most metals' empty p shells aren't projected on, so their neighbours' counts and shares take in part of that weight.", "The remaining notes are on the crystal's structure and ground state.", "Another structure of this formula, one from our own calculations in space group P-1, lies 21 meV per atom below the crystal.", "Without a U, the gap in r²SCAN+rVV10 of a compound with moments on an open d shell can be several times too narrow.", "r²SCAN+rVV10 can choose the wrong magnetic order, or give one to a crystal that really has none."], "structure": {"cell": {"a": 11.972, "b": 5.321, "c": 6.045, "beta": 114.41}, "sites": [["Na", "4i", 0.1891, 0, 0.7576], ["Fe", "4g", 0, 0.2511, 0], ["S", "4i", 0.1394, 0, 0.2662], ["S", "4i", 0.4131, 0, 0.1781]], "relaxed_in": "r²SCAN+rVV10", "starting_structure": "a calculated one from the Materials Project"}, "values": {"filled_shells": {"Fe 3d": {"electrons_per_atom": 6.3, "centre_eV": -3.55, "lower_mark_eV": -4.9, "upper_mark_eV": -1.1}, "S 3p": {"electrons_per_atom": 4.9, "centre_eV": -2.58, "lower_mark_eV": -4.6, "upper_mark_eV": -0.5}}, "shares_within_0.3_eV_of_the_valence_band_top_percent": {"S 3p": 78, "Fe 3d": 19, "the rest": 3}, "shares_within_0.3_eV_of_the_conduction_band_bottom_percent": {"Fe 3d": 77, "S 3p": 18, "the rest": 5}, "shares_of_the_highest_filled_state_percent": {"S 3p": 81, "Fe 3d": 17, "the rest": 3}, "shares_of_the_lowest_empty_state_percent": {"Fe 3d": 83, "S 3p": 13, "the rest": 4}}, "ground_state": {"method": "r²SCAN+rVV10", "program": "our DFT code", "energy_above_hull_meV_per_atom": 45, "magnetic_order": "antiferromagnetic"}, "notes_on_the_results": {"notes": ["The remaining notes are on the crystal's structure and ground state.", "The crystal's relaxation began in space group I222 with 8 atoms in the primitive cell, and didn't keep that symmetry."]}, "run_times": {"this_property": ["Our DFT code, r²SCAN+rVV10 single point with density of states (16 atoms, 6×6×6 k-mesh, 12×12×12 k-mesh for the density of states, spin-polarised): 6.1 min on 16 vCPUs (AMD EPYC)."]}}